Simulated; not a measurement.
{"formula": "K2CeCl6", "space_group": "C2/m", "property": "refractive index and optical absorption", "method": {"name": "r²SCAN+rVV10 by independent particles, moved to HSE06's gap, without excitons, local fields, phonons or spin–orbit coupling", "program": "dft", "known_error": "In our tests on 54 crystals with direct gaps over 1.2 eV, it missed the refractive index measured below the gap by 3% on average, while Abbe numbers were about a quarter too high, and absorption near the edge was often only half the measured."}, "notes": ["r²SCAN+rVV10 misplaces the f levels of Ce, so the transitions from or to them are unreliable.", "The onsets share the error of HSE06's gap. In our three tests on gaps that end in an empty f level, HSE06 without spin–orbit coupling lay 0 to 1.1 eV above the measured optical gap.", "Coordinates of k are in the reciprocal axes of the conventional cell.", "The remaining notes are on the crystal's structure and ground state.", "The gap of a halide in r²SCAN+rVV10 is typically 25 to 35% too narrow, by our tests."], "caution": "Some of these results are doubtful; see the notes after them.", "structure": {"cell": {"a": 12.414, "b": 7.13, "c": 7.379, "beta": 125.54}, "sites": [["K", "4i", 0.2401, 0, 0.7279], ["Ce", "2a", 0, 0, 0], ["Cl", "4i", 0.2512, 0, 0.1614], ["Cl", "8j", 0.0466, 0.2541, 0.2933]], "relaxed_in": "r²SCAN+rVV10", "starting_structure": "a calculated one, made by putting other elements into a structure from the Materials Project or the Crystallography Open Database and relaxing it with the learned potential PET-OMat"}, "values": {"refractive_index_at_long_wavelengths": 1.76, "electronic_permittivity": 3.1, "refractive_index_at_589_nm": 1.82, "refractive_index_at_589_nm_by_polarisation": {"along b": 1.81, "at 14° from a": 1.82, "at 49° from c": 1.82}, "birefringence_at_long_wavelengths": 0.011, "birefringence_at_589_nm": 0.012, "abbe_number": 16, "onset_of_direct_absorption_at_1_per_μm_eV": 3.56, "onset_above_band_gap_eV": 0.2, "onset_of_direct_absorption_at_10_per_μm_eV": 3.65, "direct_absorption_at_589_nm_per_μm": 0, "efficiency_of_an_ideal_solar_cell_0.5_μm_thick_by_direct_absorption_percent": 1.0}, "ground_state": {"method": "r²SCAN+rVV10", "program": "dft", "energy_above_hull_meV_per_atom": 13, "magnetic_order": "none"}, "notes_on_the_results": {"notes": ["Every transition is moved up by 1.37 eV, which makes the least direct gap 3.36 eV, as in HSE06. That is also its band gap.", "The transition across r²SCAN+rVV10's least direct gap, at the zone-boundary point k = (1, 0, 0), is forbidden or nearly so: its Kane energy 2|p|²/m is under 0.01 eV. No transition at that point up to 3.0 eV higher has a mean Kane energy of 1 eV.", "The polarisations' onsets lie close together: their spread, from where one reaches 1 per μm to where all do, is 0.06 eV.", "Up to 10 eV, the mean ε₂, smoothed by 0.1 eV, has peaks of 2.1 at 4.0 eV, 2.0 at 5.3 eV and 3.4 at 7.9 eV.", "Spin–orbit coupling, which is left out, narrows the band gap by 0.08 eV, and may move the onsets by as much.", "The remaining notes are on the crystal's structure and ground state.", "The crystal lies 13 meV per atom above another structure of this formula, one from Alexandria in space group P2_1/c."]}, "run_times": {"this_property": ["HSE06 single point with band energies (9 atoms, 45 k-points, bands at 5 k-points): 2.2 min on 16 vCPUs (Intel Xeon).", "r²SCAN+rVV10 single point with independent-particle optics (9 atoms, 72 k-points, 36-point k-mesh for the optics, 96 bands, k·p interpolation between the k-points): 49 s on 4 vCPUs (Intel Xeon).", "r²SCAN+rVV10 single point with independent-particle optics (9 atoms, 72 k-points, 1 k-point for the optics, 30 empty bands): 56 s on 4 vCPUs (Intel Xeon).", "Together these used 42 vCPU-minutes."]}}